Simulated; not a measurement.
{"formula": "TbPO4", "space_group": "I4_1/amd", "property": "how the gap and the moments change with volume and pressure", "method": {"name": "a calculation under pressure, starting from the crystal as relaxed in vdW-DF3-opt2", "program": "VASP 6.6.1", "run_in": "vdW-DF3-opt2", "as_run": ["VASP calculated the response to pressure, in vdW-DF3-opt2."], "in_general": "The crystal is held at 2% less and more volume, or 1% if its gap is narrow, with its shape and atoms relaxed, in the ground state's own method and magnetic order. The gap is that method's own, and not a hybrid's. No slope counts where the two sides differ widely, as when another band edge or spin state takes over. Our DFT code or VASP gives each cell's forces, stress, moments and levels. Our DFT code relaxes the atoms, and our own scripts do so for VASP, whose stress they correct for its cutoff. They also choose the cells and take differences.", "caveats": ["Our PAW files hold the 4f electrons of Tb in the core, as those of a trivalent ion, so its 4f moments and levels are left out unless a method treats that shell by name."]}, "values": {"gap's_slope_with_the_logarithm_of_the_volume_in_eV": -7.55, "gap's_slope_with_pressure_in_meV_per_GPa": 51.4, "least_direct_gap's_slope_with_the_logarithm_of_the_volume_in_eV": -7.55, "growth_of_the_moments_for_1%_more_volume_in_%": null, "bulk_modulus_under_hydrostatic_pressure_in_GPa": 147}, "structure": {"origin_choice": 2, "cell": {"a": 6.923, "c": 6.063}, "sites": [["Tb", "4a", 0, 0.75, 0.125], ["P", "4b", 0, 0.25, 0.375], ["O", "16h", 0, 0.0748, 0.2155]], "relaxed_in": "vdW-DF3-opt2", "starting_structure": "a measured one from the Crystallography Open Database"}, "notes_on_the_results": {"notes": ["VASP calculated the response to pressure, in vdW-DF3-opt2.", "Under pressure: with 2% less and more volume (steps of 0.02 in ln V), and the shape and atoms relaxed, the pressure changes by +3.11 and −2.77 GPa, which is a bulk modulus of 147 GPa. Each 1% of volume changes a by 0.41% and c by 0.18%.", "The vdW-DF3-opt2 gap changes by +152 meV when squeezed and by −151 meV when stretched, so dE/d ln V is −7.55 eV and dE/dP is 51.4 meV per GPa.", "The gap stays direct, so the least direct gap has the same slope."]}, "run_times": {"this_calculation": ["The learned potential PET-OMat, finite-difference Hessian to precondition DFT's relaxation, 5 runs (12 atoms): 10 to 15 s each on 4 vCPUs (Intel Xeon), summing to 58 s.", "VASP, vdW-DF3-opt2 relaxation in a fixed cell, 5 runs (12 atoms, 256 k-points): from 56 s (1 step) to 1.7 min (2 steps) on 16 vCPUs, summing to 7.3 min.", "VASP, vdW-DF3-opt2 single point with band energies, 3 runs (12 atoms, 4×4×4 k-mesh, bands at 38 k-points): 40 to 52 s each on 16 vCPUs (AMD EPYC), summing to 2.3 min.", "Together these used 2.6 vCPU-hours."]}}